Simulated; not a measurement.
{"formula": "BaHfSi3O9", "space_group": "P-6c2", "property": "barrier to an ion's migration", "of": {"ion": "Ba", "charge": 2, "mechanism": "vacancy", "path": "the easiest"}, "method": {"name": "HSE06 in a supercell, on paths from nudged elastic bands in the learned potential PET-MAD", "program": "The DFT code, with UPET 0.3.1 and ASE 3.30 for the paths", "known_error": "In our tests on 21 barriers of charged defects in insulators, nearly all of them vacancies, HSE06 missed the measured one by 0.16 eV on average and was too low in 17, where r²SCAN missed by 0.13 eV."}, "notes": ["The barrier is the least energy, above the lowest form of one isolated vacancy, at which the hops that were found join into an endless path. The energy to make the vacancy, its binding to other defects, and zero-point motion are left out.", "The supercell has 84 atoms and repeats every 10.0 Å, with the crystal's lattice held. The vacancy is made by removing Ba²⁺, against a uniform background charge, so no polaron goes with it. The lattice is r²SCAN's, and HSE06's own could give another barrier. The potential has no notion of charge, so its own energies may be those of another charge.", "The potential's own figures come from structures that the learned potential PET-MAD relaxed and DFT didn't. The potential was trained on r²SCAN, and has no notion of charge.", "HSE06 samples the supercell's whole zone with one special k-point.", "Within one search, any second potential only recalculates the energies, with no atom moved, and its figures aren't given here.", "The search follows a limited number of forms and hops, and can miss a lower path.", "Fixed settings of the search for hops, unless a run says otherwise: BFGS relaxes the defect's forms to 0.015 eV/Å or for 150 steps, whichever comes first. Each hop is first relaxed halfway along, in up to 5 of the roomiest ways past the atoms in between. Only hops that may bear on a barrier, and a few more, get a band, by one of those ways. Another way gets one only if its middle lies below that band's top, so a lower way can be missed. A band starts with 5 to 9 images between its ends, and has springs of 1 eV/Å² and the improved tangent. FIRE moves it to 0.3 eV/Å or for 25 steps, and then, with its top image climbing and looser limits for the others, to 0.04 eV/Å or for 80 steps. A band that passes a resting place is split there. A top image that hasn't settled is then moved on its own, by BFGS. A hop is given up if its ends relax to other places, if over 0.12 eV/Å is left on its top image, or if an atom jumps over 2.2 Å between images. In a larger cell BFGS relaxes each form and saddle to 0.01 eV/Å or for 110 steps, with a saddle kept from moving along its unstable mode, or along its band if none is found. It counts as lost there if its fastest atom's distance to one of its 4 nearest neighbours changes by over 0.3 Å. Any band still running 120 minutes into the search is stopped, and so is any relaxation at 180 minutes.", "Fixed settings of the denser bands in PET-MAD: up to 12 hops that still have no saddle, and may decide the easiest path or the barrier that was asked for, get such bands from two starts, and keep the lower. Those have 7 to 35 images between their ends, whatever number the run has set, and springs of 5 eV/Å². FIRE moves them whole for up to 250 steps, and only then do their top images climb, by BFGS. They are given up 220 minutes into the search, and in this potential the search's other two limits on time are 180 minutes longer than usual.", "Fixed settings of DFT's correction of a hop: it takes up to 10 quasi-Newton steps, which start from the potential's force constants and move no atom over 0.2 Å. They end once the next is predicted to change the energy by under 0.02 eV, or 0.06 after the last that is allowed, and that change is added. A saddle whose first forces reach 0.15 eV/Å (rms) is also tested by a step off it, if any step is left. HSE06 takes its own such steps after the semilocal functional's, from that one's geometry and force constants wherever it has settled the cell.", "The values leave out spin–orbit coupling.", "The remaining notes are on the crystal's structure and ground state.", "The gap in r²SCAN is typically 20 to 30% too narrow, by our tests."], "caution": "Some of these results are doubtful; see the notes after them.", "values": {"barrier_eV": 1.58, "path_crosses_the_crystal": "along c", "hops_calculated_in_DFT": [{"between": "two Ba sites", "length_Å": 5.01, "direction": "along c", "saddle_above_the_lowest_form_eV": 1.58}], "neighbours_of_the_moving_ion": {"at_the_limiting_saddle": "9 O at 2.67 to 2.90 Å and 3 Si at 3.03 Å", "nearest_other_atom_there": "Si at 4.04 Å", "nearest_O_there_had_they_not_moved": "2.51 to 2.88 Å", "nearest_O_when_it_is_on_its_lattice_site": "6 at 2.78 Å"}, "by_the_learned_potential_alone": {"barrier_without_size_correction_eV": null, "energies_along_the_limiting_hop_without_size_correction_eV": [0.01, 0.2, 0.67, 1.27, 1.61, 1.7, 1.57, 1.22, 0.61, 0.17, 0.0], "limiting_hop_bows_by_Å": 0.0}}, "structure": {"cell": {"a": 6.772, "c": 10.021}, "sites": [["Ba", "2a", 0, 0, 0], ["Hf", "2c", "1/3", "2/3", 0], ["Si", "6k", 0.4443, 0.0529, 0.25], ["O", "6k", 0.4202, 0.2827, 0.25], ["O", "12l", 0.0869, 0.4081, 0.1165]], "relaxed_in": "r²SCAN", "starting_structure": "a calculated one from the Materials Project"}, "ground_state": {"method": "r²SCAN", "program": "dft", "energy_above_hull_meV_per_atom": 0, "magnetic_order": "none"}, "notes_on_the_results": {"notes": ["The barrier isn't corrected for the strain between the defect and its periodic copies, which is often worth 0.1 eV. The potential's correction, from a cell of 252 atoms (15.4 Å), wasn't applied, since its energies shift there against each other by up to 0.33 eV, which is more than strain would explain, so the cell's size may matter more than usual. With the larger cell's energies, the potential's own barrier would go from 1.70 to 1.37 eV. No elastic band was run there, and its forms and saddles were only relaxed again, so one of them may have turned into another. By a sum over point charges, the charge's interaction with its copies makes the barrier too high by about 2.6 eV divided by the static permittivity, which wasn't calculated.", "For comparison, r²SCAN by the DFT code puts the limiting saddle 1.64 eV above the same form of the vacancy, in the same supercell, where HSE06 has 1.58.", "On the vacancy and the saddle as r²SCAN had relaxed them, HSE06 found forces of 0.07 and 0.07 eV/Å (rms), for which the change from relaxing, under 0.02 eV, was only estimated.", "Of 2 candidate hops, the potential has a finished band for each. With no correction for the cell's size, it has the limiting hop's top at 1.70 eV. The lowest hop that this calculation left to the potential is one of 6.77 Å along a, with its top at 2.97 eV.", "HSE06's barrier was sought only for the easiest path. In the semilocal functional, the easiest path takes 1.64 eV, and joining hops into one network in all three directions takes 2.97 eV, by a calculation that rests partly on structures which only the potential relaxed. The search tries no hop longer than 7.5 Å, and the 2.97 eV hop is nearly that long, so it may have missed a lower path.", "The potential's own barrier has no value, since the top of a hop that may decide the barrier changes from 1.70 to 1.37 eV between supercells of 84 and 252 atoms. Taken as they stand, its energies give 1.70 eV in this supercell."]}, "run_times": {"this_property": ["HSE06 single point, 3 runs: from 23 s (28 atoms, 18 k-points) to 47 s (83 atoms, 1 k-point, charged cell) on 16 vCPUs (AMD EPYC), summing to 1.7 min.", "The learned potential PET-MAD, relaxations and nudged elastic bands for a vacancy's hops, then single points of the smaller cell in PET-OMat (83 atoms, at least 2 paths, minima and saddles relaxed again with 251 atoms): 12 min on 16 vCPUs (AMD EPYC).", "The learned potential PET-MAD, finite-difference Hessian to precondition DFT's steps, 2 runs (83 atoms): 97 s to 1.7 min each on 4 vCPUs (AMD EPYC).", "r²SCAN single point, 5 runs (83 atoms, 1 k-point, charged cell): 23 to 30 s each on 4 vCPUs (AMD EPYC), summing to 2.3 min.", "Together these used 4.1 vCPU-hours."]}}